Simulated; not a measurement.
{"formula": "GeTe", "space_group": "R3m", "property": "a dopant's or impurity's charge states, levels and formation energy", "of": {"defect": "Na on Ge's site"}, "series": ["Guests on Ge's site in GeTe (R3m)", "Na on Ge's site in different crystals"], "results": {"r²SCAN+rVV10": {"method": {"name": "r²SCAN+rVV10 supercell at one k-point, searched from several starting structures in PBEsol, corrected for its size, and set against HSE06's band edges, with the energies of the states that are stable or nearly so from a larger supercell of 100 atoms at four k-points", "program": "VASP 6.6.1 for the supercells and the alignment of the band edges, and our DFT code for the host's permittivities, gap in HSE06 and competing phases, with our own scripts for the search, the relaxations and the size correction", "known_error": "As it's run here, 23 levels of single acceptors were 0.20 eV from measured ones on average, or 48% of their mean depth, and mostly too deep. It gave no value for 1 more, which may be the harder ones. For impurities of all sorts it missed our pass mark in Ge, since it lacked over a fifth of the levels and it often mistook the change from one guest to another: 29 levels were 24% of the gap off on average, and mostly too high. The tests of the method as it's run here weren't blind: the calculation, and our rules for which values count, were refined after results on those cases had been seen, though nothing was fitted to them. With earlier builds and no larger supercell, a blind test missed our pass mark on 15 acceptors, whose depths were 0.20 eV from measured ones on average (75% of the mean depth), and mostly too large. Formation energies were checked only for 8 interstitial 3d metals in Si, and were 0.43 eV (16%) from measured ones on average, and mostly too low.", "formation_energies": "They are VASP's, all raised by 0.02 eV, which is our DFT code's difference from it on single points at a charge of −1, each with its own elements. That is because VASP's PAW files here are lighter."}, "values": {"host_band_gap_in_HSE06_eV": 0.72, "stable_charges": [0, -1], "transition_levels": [{"charges": "0/-1", "rests_on": "a hydrogen-like model with r²SCAN's band mass", "above_valence_band_eV": 0.0, "below_conduction_band_eV": 0.72, "kind": "shallow acceptor"}], "formation_energy_with_fermi_level_at_valence_band_top_eV": {"0": 0.32, "-1": 0.32}, "formation_energy_with_fermi_level_in_mid_gap_eV": -0.04, "growth_for_these_energies": {"favours_the_defect": "most", "chemical_potentials_from_elements_at_0_K_eV": {"Na": -1.84, "Ge": 0.0}, "in_equilibrium_with": ["solid NaGeTe₂ (structure by analogy)"]}}, "bader_charges": {"method": "Bader's partition of r²SCAN+rVV10's density in our DFT code, on VASP's structures and spins, in units of e. They are usually much smaller than formal charges.", "by_the_cell's_charge": {"−1": {"guest": 0.82, "atom_that_it_replaces": 0.39, "nearest_neighbours": [{"element": "Te", "count": 6, "mean_charge": -0.53, "in_the_perfect_crystal": -0.39}]}}}, "second_code": {"method": "Our DFT code repeated the stable states in r²SCAN+rVV10 as single points on VASP's structures and spins, with its own PAW files and its own energies of the elements. It then searched each for a lower electronic state, with the spin free and the atoms held. The structures, the band edges, any change in a larger supercell and any hydrogen-like estimate are taken from the first calculation, so those aren't checked.", "formation_energy_from_the_elements_in_mid_gap": {"VASP_eV": -1.9, "dft_eV": -1.88, "difference_as_percent": 1.2}, "search_by_charge": {"−1": "It found no state more than 0.05 eV lower."}}}, "HSE06": {"method": {"name": "HSE06 supercell at one k-point, with the atoms relaxed from where r²SCAN+rVV10 left them after a search in PBEsol, and corrected for its size, with r²SCAN+rVV10's changes of energy in a larger supercell of 100 atoms at four k-points", "program": "Our DFT code, after the semilocal runs in VASP 6.6.1, with our own scripts for the search, the relaxations and the size correction", "known_error": "As it's run here, 22 levels of single acceptors were 0.12 eV from measured ones on average, or 29% of their mean depth. It gave no value for 2 more, which may be the harder ones. For impurities of all sorts it missed our pass mark in Ge, since it lacked over a fifth of the levels and it often mistook the change from one guest to another: 30 levels were 24% of the gap off on average, and mostly too high. The tests of the method as it's run here weren't blind: the calculation, and our rules for which values count, were refined after results on those cases had been seen, though nothing was fitted to them."}, "values": {"host_band_gap_eV": 0.72, "stable_charges": [0, -1], "transition_levels": [{"charges": "0/-1", "rests_on": "a hydrogen-like model with r²SCAN's band mass", "above_valence_band_eV": 0.0, "below_conduction_band_eV": 0.72, "kind": "shallow acceptor"}]}}, "DD-RSH-CAM": {"method": {"name": "DD-RSH-CAM supercell at one k-point, with the atoms relaxed from where r²SCAN+rVV10 left them after a search in PBEsol, and corrected for its size, with r²SCAN+rVV10's changes of energy in a larger supercell of 100 atoms at four k-points", "program": "Our DFT code, after the semilocal runs in VASP 6.6.1, with our own scripts for the search, the relaxations and the size correction", "known_error": "As it's run here, 20 levels of single acceptors were 0.53 eV from measured ones on average, or 122% of their mean depth, and mostly too deep. We count that as a miss. It gave no value for 4 more, which may be the harder ones. For impurities of all sorts it missed our pass mark in Ge, since it lacked over a fifth of the levels and it often mistook the change from one guest to another: 30 levels were 23% of the gap off on average, and mostly too high. The tests of the method as it's run here weren't blind: the calculation, and our rules for which values count, were refined after results on those cases had been seen, though nothing was fitted to them."}, "values": {"host_band_gap_eV": 0.54, "stable_charges": [0, -1], "transition_levels": [{"charges": "0/-1", "rests_on": "a hydrogen-like model with r²SCAN's band mass", "above_valence_band_eV": 0.0, "below_conduction_band_eV": 0.54, "kind": "shallow acceptor"}]}}}, "agreement": "The functionals r²SCAN+rVV10, HSE06 and DD-RSH-CAM agree that this defect can turn negative (an acceptor level), and that it is stable at a charge of 0 and −1. A level counts here however deep it is, and needn't dope the crystal. The one level that can be compared is (0/−1): r²SCAN+rVV10, HSE06 and DD-RSH-CAM make it shallow by the same hydrogen-like model, and differ by under 1% of the gap. These results aren't independent: the hybrids start from r²SCAN+rVV10's structures and spins, or from each other's, and try no other charge, and r²SCAN+rVV10 takes HSE06's band edges.", "formation_energy_from_the_elements_in_mid_gap": {"about": "The guest comes from its element at 0 K, and any atom that it replaces returns to its own, so no compound limits their chemical potentials. The Fermi level is in the middle of HSE06's gap, and each method has its own lowest charge there. The elements have r²SCAN's structures and magnetic orders in each method, but for weak moments and moves worth under 0.05 eV, and any change that r²SCAN found in a larger supercell is added in each. Unless it's noted otherwise, the r²SCAN and rev-vdW-DF2 values are VASP's, shifted by our DFT code's difference from it on single points in r²SCAN. The HSE06 value comes from the same code and supercells as its levels, with no dispersion forces. The rev-vdW-DF2 value comes from single points in VASP on r²SCAN's structures and spins, at each charge within 0.5 eV of the lowest in r²SCAN. HSE06's and rev-vdW-DF2's formation energies haven't been checked against measurements.", "r²SCAN+rVV10": {"program": "VASP, shifted towards our DFT code", "charge": -1, "energy_eV": -1.88}, "HSE06": {"program": "our DFT code", "charge": -1, "energy_eV": -1.75, "by_charge_with_fermi_level_at_valence_band_top_eV": {"−1": -1.39}}, "rev-vdW-DF2": {"program": "VASP, shifted towards our DFT code", "charge": -1, "energy_eV": -1.35}, "agreement": {"on_the_sign": "they agree", "spread_eV": 0.53, "spread_as_percent_of_the_mean_size": 32}}, "explaining_quantities": {"about": "These are for the first supercell, and the charges that came out stable, except those whose energy is only an estimate. Each functional relaxes from the last one's structure, and stops once it's predicted to gain under 8 meV more (16 in r²SCAN, after its first step), so distances may be a few hundredths of an Å off its own minimum, or still the last one's. One k-point can split bonds that should be equal, by as much as 6% for a soft centre in a narrow gap, and so a splitting of that size doesn't show a real distortion. A guest's move off its site may be false too. Orbitals are Kohn–Sham ones at the supercell's one k-point, which misses the band edges, and count from that functional's own valence-band top with no correction for the cell's charge, so they aren't transition levels. The nearest atoms needn't all be bonded.", "host_band_edges_on_r²SCAN+rVV10's_structure_with_the_mean_potentials_aligned": {"r²SCAN+rVV10": {"valence_band_top_eV": 0.0, "conduction_band_bottom_eV": 0.52}, "HSE06": {"valence_band_top_eV": -0.11, "conduction_band_bottom_eV": 0.61}}, "host_static_permittivity_in_r²SCAN_principal_values": [39.2, 105.8, 105.8], "r²SCAN+rVV10": {"moments_and_shares": "within VASP's atomic spheres", "nearest_atoms_of_the_replaced_atom_Å": {"Te": [2.8, 2.86, 2.86, 3.17, 3.18, 3.23]}, "by_charge": {"-1": {"nearest_atoms_Å": {"Te": [3.03, 3.05, 3.05, 3.12, 3.14, 3.14]}, "guest_off_its_site_Å": 0.16, "largest_move_of_a_host_atom_Å": 0.13, "the_cell's_moment_μB": 0, "highest_filled_orbital": {"eV": -0.37, "percent_on_the_guest": 0}, "lowest_empty_orbital": {"eV": 0.89, "percent_on_the_guest": 0}}}}, "HSE06": {"moments_and_shares": "Hirshfeld's and Voronoi's, in our DFT code", "nearest_atoms_of_the_replaced_atom_Å": {"Te": [2.8, 2.86, 2.86, 3.18, 3.18, 3.23]}, "by_charge": {"-1": {"nearest_atoms_Å": {"Te": [3.05, 3.08, 3.08, 3.15, 3.17, 3.17]}, "guest_off_its_site_Å": 0.17, "largest_move_of_a_host_atom_Å": 0.15, "the_cell's_moment_μB": 0, "highest_filled_orbital": {"eV": -0.44, "percent_on_the_guest": 1}, "lowest_empty_orbital": {"eV": 1.15, "percent_on_the_guest": 0}}}}, "DD-RSH-CAM": {"moments_and_shares": "Hirshfeld's and Voronoi's, in our DFT code", "nearest_atoms_of_the_replaced_atom_Å": {"Te": [2.81, 2.87, 2.87, 3.17, 3.17, 3.22]}, "by_charge": {"-1": {"nearest_atoms_Å": {"Te": [3.05, 3.08, 3.08, 3.14, 3.15, 3.15]}, "guest_off_its_site_Å": 0.16, "largest_move_of_a_host_atom_Å": 0.14, "the_cell's_moment_μB": 0, "highest_filled_orbital": {"eV": -0.42, "percent_on_the_guest": 1}, "lowest_empty_orbital": {"eV": 0.89, "percent_on_the_guest": 0}}}}}, "structure": {"host": {"relaxed_in": "r²SCAN+rVV10", "relaxed_by": "our DFT code", "cell": {"a": 4.171, "c": 10.808}, "sites": [["Ge", "3a", 0, 0, 0], ["Te", "3a", 0, 0, 0.4678]], "starting_structure": "a calculated one from the Materials Project"}, "defect_in_r²SCAN+rVV10": {"supercell_vectors_Å": [[0.0, 0.0, -10.808], [10.428, 6.021, -3.603], [0.0, -12.042, -3.603]], "the_16_nearest_atoms_from_the_guest_by_charge_Å": {"-1": [["Te", -2.13, -1.23, 1.76], ["Te", 0.03, 2.5, 1.76], ["Te", 2.18, -1.22, 1.76], ["Te", 2.09, 1.21, -1.98], ["Te", -2.08, 1.23, -2.0], ["Te", 0.02, -2.42, -2.0], ["Ge", 4.15, -0.04, 0.23], ["Ge", 2.04, 3.62, 0.23], ["Ge", 2.08, -3.6, 0.22], ["Ge", -2.08, 3.6, 0.22], ["Ge", -2.14, -3.62, 0.24], ["Ge", -4.21, -0.04, 0.23], ["Ge", 2.06, -1.21, -3.51], ["Ge", -0.02, 2.4, -3.51], ["Ge", -2.1, -1.21, -3.51], ["Ge", -0.06, -2.43, 3.73]]}}}, "notes": {"on all the methods": ["Charges from +1 to −1 were calculated, in a supercell of 50 atoms whose images lie 10.8 Å apart. There, at one mean-value k-point, away from Γ, VASP relaxed 21 defect structures with PBEsol, and then, with r²SCAN+rVV10, the best at each charge that the defect held. A relaxation stops, often at its first step in the second functional, once it is predicted to gain under 4 meV more in the first or 8 meV in the second (16 after its first step), and that gain is counted. One that runs out of steps may have up to 50 meV left. The size correction (after Kumagai and Oba) uses a static permittivity of 39 to 106 by axis. Of the structures in PBEsol, 4 began from random distortions, at a charge of −1. Where PBEsol left other forms near the best there, the lowest few were relaxed in r²SCAN+rVV10 too. That stage found no clearly lower state that is counted.", "Only the nearest neighbours are listed, so longer bonds may be left out.", "Every value leaves out spin–orbit coupling, which in r²SCAN+rVV10 narrows the host's gap by 0.10 eV (20%).", "The host was relaxed with its symmetry kept. On a coarser k-mesh that both codes took, VASP's gap with the supercell's PAW files differs from our DFT code's in HSE06 by −0.020 eV (−2.7%), and in DD-RSH-CAM by +0.030 eV (+5.5%).", "DD-RSH-CAM's share of exact exchange comes from the electronic permittivity in r²SCAN, and wasn't made self-consistent. Fitted to the screening in the random-phase approximation on r²SCAN's bands, its inverse range is 1.21 Å⁻¹.", "The search can still miss a lower structure. In 91 settled defects of a random sample, twelve further random starting structures at each charge that they held lowered the least energy at some Fermi level by over 0.1 eV in 11, in r²SCAN's first supercell. The median of those falls was 0.4 eV (17% of the gap), and the largest 1.9 eV. Counting unstable charges too, 27 of 424 states fell by over 0.1 eV. This record's values include no such further random structures.", "To scale any error here, 0.1 eV is 14% of this crystal's gap in HSE06. The tests and other runs of ours that the methods' notes cite mostly used earlier builds of the programs."], "on r²SCAN+rVV10": ["Aligned by the mean electrostatic potential, HSE06's valence-band top lies 0.11 eV below r²SCAN+rVV10's, and its conduction-band bottom 0.09 eV above r²SCAN+rVV10's, whose gap is 0.52 eV with the supercell's settings. Unless it is said below, a deep level stays put while those edges move, so its depth changes by that edge's shift.", "With r²SCAN+rVV10, VASP also relaxed the states that are stable or nearly so in a larger supercell, of 100 atoms whose images lie 14.0 Å apart, and corrected them likewise. That changed their energies by −0.03 eV at −1. In that cell they and the perfect crystal were last relaxed with four k-points in place of one, which by itself changed their energies by up to 0.05 eV. One k-point had distorted the perfect crystal there, by 0.06 Å (root mean square), which the four undid. The first supercell keeps such a distortion, of 0.04 Å in r²SCAN+rVV10, so its structures are less sure. The results include those changes, while the structures are the first cell's. Any other charge takes the change of the nearest one that was repeated. Counting from the valence-band top, the first cell alone gave (0/−1) shallow, under 0.01 eV from the valence-band top by a hydrogen-like model.", "The level (0/−1) is shallow: no deeper state of its hole was found by a search that began in PBEsol, and a hydrogen-like model with a calculated band mass of 0.18 free-electron masses binds it by under 0.01 eV.", "At a charge of −1, it has 6 Te at 3.03 to 3.14 Å, where Ge had 6 Te at 2.81 to 3.23 Å.", "With the Fermi level less than 0.40 eV below the conduction-band bottom its energy is below zero, so it would form until it had pushed the Fermi level back.", "The chemical potentials rest on energies at 0 K in r²SCAN+rVV10, by our DFT code, of the elements, the host and any competing phases, each relaxed within its symmetry and searched for lower magnetic states in small cells. Those phases were picked from lists of known and predicted crystals by earlier calculations and learned potentials' estimates, so one may have been missed. Unmeasured cells that seem to be only the host with a little of the guest weren't counted.", "The formation energy depends only on the difference between the two chemical potentials, and other pairs may give the same.", "The potentials depend on a compound of which our lists have no measured structure. If it isn't really so stable, the defect would usually cost less."], "on HSE06": ["Our DFT code then relaxed the perfect cell and two of the defect's structures in HSE06, on the same lattice but without dispersion forces. The perfect cell's atoms moved by up to 0.01 Å, which gained 0.01 eV, and the defect's structures were given the same moves beforehand. The valence-band top and the gap of 0.72 eV are HSE06's by our DFT code for the crystal's own cell, whose atoms were relaxed likewise, but on a k-mesh and with its symmetry kept. That hardly changed the gap.", "At each structure's end our DFT code searched for a lower electronic state, with the net spin free. The atoms were held in that search, so it can miss a state that is lower only once they have moved. For the states that count it found none more than 0.03 eV lower.", "With r²SCAN+rVV10, VASP also relaxed the states that are stable or nearly so in a larger supercell, of 100 atoms whose images lie 14.0 Å apart, and corrected them likewise. That changed their energies by −0.03 eV at −1. In that cell they and the perfect crystal were last relaxed with four k-points in place of one, which by itself changed their energies by up to 0.05 eV. One k-point had distorted the perfect crystal there, by 0.06 Å (root mean square), which the four undid. The first supercell keeps such a distortion, of 0.04 Å in r²SCAN+rVV10, so its structures are less sure. HSE06 wasn't run in that cell, and its energies at those charges are given the same changes. Any other charge takes the change of the nearest one that was repeated.", "As the Fermi level rises through the gap, the defect's charge goes from 0 to −1. (0/−1) is shallow: no deeper state of its hole was found, and a hydrogen-like model with a calculated band mass of 0.18 free-electron masses binds it by under 0.01 eV. No positive state was found to be stable in the gap.", "Counting from the valence-band top, the study from r²SCAN+rVV10's energies, in the same gap, has (0/−1) shallow, under 0.01 eV from the valence-band top by a hydrogen-like model.", "At a charge of −1, it has 6 Te at 3.05 to 3.17 Å, where Ge had 6 Te at 2.81 to 3.24 Å.", "In HSE06 some of the charge is in a band at a charge of 0, so that state is left out.", "The defect's own relaxation in HSE06 gained 0.01 eV at −1.", "These further numbers aren't settled. A state at a charge of 0 isn't counted, since some of the charge is in a band. If it is counted, then by HSE06's own states, at 0 and −1, (0/−1) lies 0.31 eV inside the valence band. The energy of so spread a hole depends on the cell. At its one k-point, the perfect crystal's highest filled level lies 0.47 eV below the valence-band top, and the hole gains up to 0.10 eV by exchange with itself.", "A shallow level's depth isn't the hybrid's own, since the model takes the mass and permittivity that the study in r²SCAN used."], "on DD-RSH-CAM": ["Our DFT code then relaxed the perfect cell and two of the defect's structures in DD-RSH-CAM, on the same lattice but without dispersion forces. The perfect cell's atoms moved by up to 0.01 Å, which gained 0.01 eV, and the defect's structures were given the same moves beforehand. The valence-band top and the gap of 0.54 eV are DD-RSH-CAM's by our DFT code for the crystal's own cell, whose atoms were relaxed likewise, but on a k-mesh and with its symmetry kept. That narrowed the gap by 0.01 eV. DD-RSH-CAM's share of exact exchange falls from 100% at short range to 3% at long range, which is the inverse of the crystal's electronic permittivity, and is half way between at 0.4 Å.", "At each structure's end our DFT code searched for a lower electronic state, with the net spin free. The atoms were held in that search, so it can miss a state that is lower only once they have moved. For the states that count it found none more than 0.03 eV lower.", "With r²SCAN+rVV10, VASP also relaxed the states that are stable or nearly so in a larger supercell, of 100 atoms whose images lie 14.0 Å apart, and corrected them likewise. That changed their energies by −0.03 eV at −1. In that cell they and the perfect crystal were last relaxed with four k-points in place of one, which by itself changed their energies by up to 0.05 eV. One k-point had distorted the perfect crystal there, by 0.06 Å (root mean square), which the four undid. The first supercell keeps such a distortion, of 0.04 Å in r²SCAN+rVV10, so its structures are less sure. DD-RSH-CAM wasn't run in that cell, and its energies at those charges are given the same changes. Any other charge takes the change of the nearest one that was repeated.", "As the Fermi level rises through the gap, the defect's charge goes from 0 to −1. (0/−1) is shallow: no deeper state of its hole was found, and a hydrogen-like model with a calculated band mass of 0.18 free-electron masses binds it by under 0.01 eV. No positive state was found to be stable in the gap.", "Counting from the valence-band top, the study from r²SCAN+rVV10's energies, in HSE06's gap of 0.7 eV, has (0/−1) shallow, under 0.01 eV from the valence-band top by a hydrogen-like model.", "At a charge of −1, it has 6 Te at 3.05 to 3.15 Å, where Ge had 6 Te at 2.82 to 3.22 Å.", "In DD-RSH-CAM some of the charge is in a band at a charge of 0, so that state is left out.", "The defect's own relaxation in DD-RSH-CAM gained 0.01 eV at −1.", "These further numbers aren't settled. A state at a charge of 0 isn't counted, since some of the charge is in a band. If it is counted, then by DD-RSH-CAM's own states, at 0 and −1, (0/−1) lies 0.33 eV inside the valence band. The energy of so spread a hole depends on the cell. At its one k-point, the perfect crystal's highest filled level lies 0.46 eV below the valence-band top, and the hole gains up to 0.05 eV by exchange with itself.", "A shallow level's depth isn't the hybrid's own, since the model takes the mass and permittivity that the study in r²SCAN used."]}, "run_times": ["HSE06 single point, with a search for lower states, in our DFT code (50 atoms): 11 s on one H200.", "HSE06 relaxation, with a search for lower states, in our DFT code, 3 runs (50 atoms): 10 to 30 s each on one H200.", "HSE06 band edges of the host in our DFT code (2 atoms): 6 s on 16 vCPUs (AMD EPYC).", "HSE06 relaxation of the host's own cell in our DFT code (2 atoms): 12 s on 8 vCPUs (AMD EPYC).", "HSE06 band edges of the host in our DFT code (2 atoms): 37 s on 8 vCPUs (Intel Xeon).", "DD-RSH-CAM single point, with a search for lower states, in our DFT code (50 atoms): 24 s on one H200.", "DD-RSH-CAM relaxation, with a search for lower states, in our DFT code, 3 runs (50 atoms): 17 to 25 s each on one H200.", "DD-RSH-CAM band edges of the host in our DFT code (2 atoms): 9 s on 16 vCPUs (AMD EPYC).", "DD-RSH-CAM relaxation of the host's own cell in our DFT code (2 atoms): 9 s on 8 vCPUs (AMD EPYC).", "DD-RSH-CAM band edges of the host in our DFT code (2 atoms): 42 s on 8 vCPUs (Intel Xeon).", "HSE06 single point of a reference in our DFT code, 2 runs (1 to 2 atoms): 14 to 16 s each on 8 vCPUs (AMD EPYC).", "r²SCAN+rVV10 single point, with a search for lower states, in our DFT code, 2 runs (50 atoms): 36 to 37 s each on 8 vCPUs (AMD EPYC).", "r²SCAN+rVV10 single point of a reference in our DFT code, 2 runs (1 to 2 atoms): 5 to 8 s each on 8 vCPUs (Intel Xeon)."]}